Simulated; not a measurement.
{"property": "XPS core-level shifts at a defect", "host": "monoclinic ZrO₂", "formula": "ZrO2", "space_group": "P2_1/c", "defect": "Cl on a site of O next to an interstitial H", "symbol": "Cl_O–H_i(0)", "charge": 0, "series": ["Core-level shifts of Cl in monoclinic ZrO₂", "Core-level shifts of the host's atoms around a guest on a site of O next to an interstitial H in monoclinic ZrO₂"], "method": "Every value is calculated by DFT, and not measured, in the plane-wave PAW program VASP 6.6.1. The cell has 144 sites, on a lattice from r²SCAN in our DFT code, with one mean-value k-point, a cutoff of 410 eV and the PAW files Cl_GW, H, O and Zr_sv. The start is the lowest state of this charge in an earlier search of many sites, shapes and spins, in r²SCAN and HSE06. Its relaxation is in the meta-GGA r²SCAN, as a closed shell. That state's bonds, charges and core levels are used to choose at most three atoms, within 5.5 Å of the defect. On that structure, r²SCAN, the screened hybrid HSE06 and the GGA PBEsol give each one's binding energy as the difference of two total energies (ΔSCF), without and with a whole core hole. Its electron leaves the cell, the valence electrons relax, and the atoms and the other core electrons are held. The hole has no spin, and there is no spin–orbit coupling. Such an energy holds a constant of the PAW file, so only its shift is given, from a reference in the same supercell. Our own code aligns each cell with the perfect one by its far atoms' core levels, and takes out the potential of a charged defect's images, as Kumagai and Oba's point charges (Phys. Rev. B 89, 195205) in the crystal's calculated static permittivity. Bader charges are from critic2, with the smooth valence density summed in the whole density's basins, so they can differ from all-electron ones. The warm-ups start from neutral atoms' density, which in a charged cell draws a harmless warning from VASP's mixer (BRMIX).", "definitions": "A positive shift is to a higher binding energy. It's that between two peaks of one sample, with one Fermi level, in the limit of few defects. A defect that moves the Fermi level also moves all the peaks together, which isn't counted. A charged defect's own potential is counted, with no screening by free carriers or by a nearby defect of the other sign. The initial-state part is from the Kohn–Sham core level in the ground state, and the screening part is the rest, which is negative where the electrons screen the hole better than at the reference. The final state is the one that an SCF with a closed shell reached, and there are no satellites, widths or intensities. Few atoms lie beside a dilute defect, so a shift doesn't show that its peak could be seen. A small v is a vacancy.", "lab_check": "This method missed its lab check, whose mark was a mean miss of 25%. On 36 shifts of a host's atom with one or two known bonds changed, r²SCAN's mean miss was 0.63 eV, or 56% of the measured shifts' mean size (59% in HSE06 and 52% in PBEsol). Of the 34 that were measured at 0.3 eV or more, it gave 33 the right sign and 1 almost no shift, but it gave the smaller shift of Si–H in silicon the wrong sign. All are lines of O, C, Si, Ge or As, so no metal's line was checked, and none was measured at a lone defect in a bulk crystal. They are of the same bond at a surface, at an interface or in a film, where its strain, screening and charge differ. Our shift was too large in 13 of the 14 where our defect was charged (mostly O–H), and too small in 15 of the 22 where it was neutral. On 6 shifts between two forms of a guest, mostly in heavily doped or implanted samples, r²SCAN's mean miss was 2.55 eV (89%), with every sign right. Most of that miss is from two shifts in SiO₂ between forms of opposite charge, which it made about 2.5 times too large.", "known_error": "In our tests in r²SCAN, a cell about twice as large moved 35 shifts at 16 charged defects by a mean 0.02 eV (1.5% of their mean size) and at most 0.08, and 12 shifts at 6 neutral ones by a mean 0.04 eV (6%) and at most 0.15, at a deep defect in silicon. A cutoff of 600 eV with harder PAW files for the light elements moved 20 shifts by a mean 0.01 eV (0.7%). Like atoms' core levels in the perfect cells differ by up to 0.04 eV, and mostly by under 0.01, so a shift of under 0.1 eV means little. Searching 61 defects again, with three times the random moves, found a lower state at 7 of their 183 stable charges (4%).", "notes": ["A list of an atom's neighbours stops at twelve or fourteen, and may skip mere contacts, so more atoms can lie within its range of lengths.", "H has no core level."], "lines": [{"line": "Cl 2p", "atom": "Cl1", "which": "the defect's own Cl", "neighbours_in_r²SCAN": "5 Zr at 2.44 to 3.19 Å and 9 O at 2.56 to 3.02 Å", "Bader_charge_in_r²SCAN_e": -0.69, "against": "the line of Cl_O(+1) in the same crystal", "shift_eV": {"r²SCAN": -0.37, "HSE06": -0.38, "PBEsol": -0.34}, "agreement_between_methods": "The three methods agree on the sign. They span 0.04 eV, or 11% of their mean size.", "parts_in_r²SCAN_eV": {"initial_state": -0.25, "screening": -0.12}, "alignment_and_images_included_in_r²SCAN_eV": -0.14, "reference_sites_in_r²SCAN": [{"neighbours": "5 Zr at 2.43 to 3.29 Å and 9 O at 2.64 to 3.04 Å", "Bader_charge_e": -0.68}]}, {"line": "Zr 3d", "atom": "Zr4", "which": "the Zr whose bonds the defect changes most, or one of several such, which is on or near a site of its own, 2.1 Å from the nearest part of the defect", "neighbours_in_r²SCAN": "6 O at 2.05 to 2.35 Å, 1 H at 2.14 Å and 1 Cl at 2.77 Å", "Bader_charge_in_r²SCAN_e": 2.61, "against": "the line of Zr in the perfect crystal", "shift_eV": {"r²SCAN": 0.16, "HSE06": 0.17, "PBEsol": 0.12}, "agreement_between_methods": "The three methods agree on the sign. They span 0.05 eV, or 33% of their mean size.", "parts_in_r²SCAN_eV": {"initial_state": 0.33, "screening": -0.17}, "alignment_and_images_included_in_r²SCAN_eV": 0.09, "reference_sites_in_r²SCAN": [{"neighbours": "7 O at 2.05 to 2.27 Å", "Bader_charge_e": 2.66}]}, {"line": "O 1s", "atom": "O20", "which": "of the O at and around the defect, the one with the largest initial-state shift, which is on or near a site of its own, 4.2 Å from the nearest part of the defect", "neighbours_in_r²SCAN": "4 Zr at 2.05 to 2.29 Å", "Bader_charge_in_r²SCAN_e": -1.34, "against": "the line of O on the same kind of site in the perfect crystal", "shift_eV": {"r²SCAN": 0.31, "HSE06": 0.32, "PBEsol": 0.29}, "shift_from_the_mean_line_of_all_its_sites_eV": {"r²SCAN": 0.53, "HSE06": 0.57, "PBEsol": 0.51}, "agreement_between_methods": "The three methods agree on the sign. They span 0.03 eV, or 10% of their mean size.", "parts_in_r²SCAN_eV": {"initial_state": 0.29, "screening": 0.02}, "alignment_and_images_included_in_r²SCAN_eV": 0.09, "reference_sites_in_r²SCAN": [{"is_this_atom's": true, "share": 0.5, "neighbours": "4 Zr at 2.15 to 2.27 Å", "Bader_charge_e": -1.36, "shift_from_the_mean_eV": 0.22}, {"share": 0.5, "neighbours": "3 Zr at 2.05 to 2.16 Å", "Bader_charge_e": -1.3, "shift_from_the_mean_eV": -0.22}]}], "structure_in_r²SCAN": {"shape": "One Cl lies between the sites, with 1 H at 2.42 Å, 4 Zr at 2.44 to 2.82 Å and 7 O at 2.56 to 2.92 Å. One H lies between the sites, with 2 Zr at 1.95 to 2.14 Å and 2 O at 2.21 to 2.32 Å. A 3-fold site of O is empty, 1.05 Å from the Cl and 1.47 Å from the H. Those two atoms are 2.42 Å apart. The empty site of O is of kind 2 of 2, which has 3 Zr at 2.05 to 2.16 Å in the perfect crystal.", "largest_force_eV_per_Å": 0.03, "triplet_above_the_closed_shell_at_this_structure_and_k_point_eV": 3.55, "nearest_and_most_shifted_atoms": {"columns": "atom, x, y and z (Å from the defect's middle), Bader charge (e), and initial-state shift (eV; Cl 2p, O 1s and Zr 3d) from its own site in the perfect crystal, or for one of the defect's own atoms from its reference", "rows": ["Cl1 0.147 -0.774 -0.830 -0.69 -0.25", "H2 0.026 0.983 0.833 -0.52 –", "Zr3 1.091 1.475 -0.724 +2.52 -0.27", "Zr4 0.576 -0.786 1.908 +2.61 +0.33", "O5 -0.752 0.462 2.838 -1.28 -0.04", "O6 2.221 0.232 0.918 -1.35 -0.03", "Zr7 -2.177 -1.424 -0.313 +2.59 +0.16", "O8 -0.721 2.386 -1.035 -1.30 +0.09", "O9 -1.164 -1.903 1.518 -1.30 +0.12", "O10 1.753 2.855 0.707 -1.35 +0.10", "O11 -0.952 -3.079 -0.917 -1.29 -0.13", "O12 -1.144 3.226 1.616 -1.30 +0.02", "O13 0.410 0.902 -2.867 -1.29 -0.23", "O14 1.694 -2.467 0.713 -1.35 -0.11", "O15 2.136 -2.368 -1.942 -1.35 -0.13", "Zr16 1.433 -0.832 -3.335 +2.65 +0.07", "O17 2.646 0.221 -1.725 -1.35 -0.16", "Zr18 0.967 -3.933 -0.698 +2.66 +0.16", "O19 -3.151 -2.388 -1.939 -1.35 +0.21", "O20 -3.585 -2.492 0.729 -1.34 +0.29", "Zr21 -2.318 -3.467 2.333 +2.66 +0.18"]}, "references": {"Cl_O(+1)": "One Cl lies 0.68 Å from a 3-fold site of O, with 3 Zr at 2.43 to 2.63 Å and 9 O at 2.64 to 3.04 Å. The site of O that holds Cl is of kind 2 of 2, which has 3 Zr at 2.05 to 2.16 Å in the perfect crystal."}, "primitive_cell_Å": ["5.1534 0.0000 -0.0098", "0.0000 5.2249 0.0000", "-0.8617 0.0000 5.2606"], "supercell_matrix": [[-1, -2, -1], [1, -2, 1], [-2, 1, 1]], "nearest_image_Å": 12.5}, "run_times": ["r²SCAN relaxation in VASP, with core levels and a triplet's single point, 2 runs (144 to 145 atoms): 1,305 to 2,804 s each on 16 vCPUs (AMD EPYC).", "r²SCAN relaxation of the perfect cell in VASP, with core levels and Bader charges (144 atoms): 405 s on 16 vCPUs (AMD EPYC).", "r²SCAN single point in VASP, and its Bader charges in critic2, 3 runs (144 to 145 atoms): 266 to 341 s each on 16 vCPUs (AMD EPYC, Intel Xeon).", "r²SCAN single points without a core hole and with each, in VASP, from a semilocal warm-up, 4 runs (144 to 145 atoms): 319 to 1,147 s each on 16 vCPUs (AMD EPYC, Intel Xeon).", "HSE06 single point without a core hole, in VASP, from a semilocal warm-up, 3 runs (144 to 145 atoms): 642 to 1,351 s each on 16 vCPUs (AMD EPYC, Intel Xeon).", "HSE06 single point with a core hole, in VASP, from a semilocal warm-up, 7 runs (144 to 145 atoms): 930 to 1,599 s each on 16 vCPUs (AMD EPYC, Intel Xeon).", "PBEsol single points without a core hole and with each, in VASP, from a semilocal warm-up, 4 runs (144 to 145 atoms): 167 to 523 s each on 16 vCPUs (AMD EPYC).", "PBEsol single point without a core hole, in VASP, from a semilocal warm-up (144 atoms): 140 s on 16 vCPUs (AMD EPYC)."]}